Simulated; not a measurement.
{"formula": "NaBiWO4(SeO4)", "space_group": "I-4", "property": "band gap", "method": {"name": "HSE06, without phonons or spin–orbit coupling, but for the values that name the coupling", "program": "dft"}, "notes": ["HSE06's band edges were sought on its k-mesh, at points where the ground state's bands lie at or near their edges, and where its own levels pointed to a narrower gap. So a place that symmetry doesn't fix is usually taken from those bands, and is only rough.", "The change that spin–orbit coupling makes to the gap is from HSE06 made self-consistent with it.", "Coordinates of k are in the reciprocal axes of the conventional cell."], "structure": {"cell": {"a": 5.202, "c": 11.557}, "sites": [["Na", "2a", 0, 0, 0], ["Bi", "2c", 0, 0.5, 0.25], ["W", "2b", 0, 0, 0.5], ["Se", "2d", 0, 0.5, 0.75], ["O", "8g", 0.1345, 0.2542, 0.4154], ["O", "8g", 0.1457, 0.7211, 0.8293]], "relaxed_in": "r²SCAN", "starting_structure": "a calculated one from the Open Quantum Materials Database"}, "values": {"band_gap_eV": 5.11, "gap_type": "indirect, but nearly direct", "valence_top_at": "zone-boundary point k = (0.5, 0, 0.5)", "conduction_bottom_at": "near k = (0.4, 0.15, 0.06)", "least_direct_gap_eV": 5.14, "least_direct_gap_at": "zone-boundary point k = (0.5, 0, 0.5)", "band_gap_with_spin_orbit_eV": 4.22, "gap_type_with_spin_orbit": "indirect", "least_direct_gap_with_spin_orbit_eV": 4.36}, "ground_state": {"method": "r²SCAN", "program": "dft", "energy_above_hull_meV_per_atom": 0, "band_gap_eV": 4.2, "band_gap_with_spin_orbit_eV": 3.4, "magnetic_order": "none"}, "notes_on_the_results": {"on_the_method": {"known_error": "In our tests on 35 oxides of early transition metals to which it gave over 4 eV, HSE06's gap was always wider than the measured one, mostly an edge of absorption, by 1.0 eV on average."}}, "run_times": {"this_property": ["HSE06 single point with band energies, 2 runs (12 atoms, 32 k-points): 17 s (bands at 4 k-points) and 19 s (bands at 3 k-points) on 16 vCPUs.", "HSE06+SOC single point with band energies (12 atoms, 32 k-points, bands at 4 k-points): 84 s on 16 vCPUs (AMD EPYC).", "Together these used 32 vCPU-minutes."]}}